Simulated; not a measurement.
{"formula": "AgGaGe2O6", "space_group": "C2/c", "property": "elastic stiffness", "method": {"name": "r²SCAN, from the stresses under strains of about 1% with the atoms relaxed, at 0 K", "program": "dft", "known_error": "In our tests of r²SCAN on semiconductors and insulators without moments, the bulk modulus was typically 6% from the measured one (167 crystals), and the shear modulus 4%, mostly too high (57)."}, "notes": ["The constants are the independent ones, in Voigt's notation, with x along a and y in the plane of a and b.", "The first three moduli are a polycrystal's, as Hill's means of Reuss's and Voigt's bounds, and they give the sound speeds and the Debye temperature. The hydrostatic bulk modulus is a single crystal's, in the limit of zero pressure. The minimum conductivity is Cahill's estimate of what vibrations alone would carry in the same solid fully disordered, at high temperature, and isn't the crystal's.", "An elastically stable crystal can still have unstable vibrations.", "The remaining notes are on the crystal's structure and ground state.", "r²SCAN puts Cu's and Ag's filled d levels too high, so such a compound's gap is typically 0.8 to 1.5 eV too narrow, and can close."], "caution": "Some of these results are doubtful; see the notes after them.", "values": {"bulk_modulus_GPa": 59.1, "shear_modulus_GPa": 23.5, "young_modulus_GPa": 62.3, "poisson_ratio": 0.32, "elastically_stable": true, "elastic_constants_GPa": {"C11": 71.1, "C12": 33.5, "C13": 40.4, "C22": 82.7, "C23": 80.2, "C33": 151, "C44": 15.0, "C55": 31.4, "C66": 35.1, "C15": 11.8, "C25": 12.7, "C35": 19.5, "C46": 5.6}, "density_g_per_cm3": 4.98, "hydrostatic_bulk_modulus_GPa": 50.1, "bulk_modulus_bounds_GPa": [50.1, 68.1], "shear_modulus_bounds_GPa": [20.7, 26.3], "universal_anisotropy_index": 1.7, "bulk_over_shear_modulus": 2.51, "young_moduli_along_x_y_z_GPa": [55.5, 37.6, 70.4], "linear_compressibilities_along_x_y_z_per_TPa": [11.2, 8.77, -0.04], "longitudinal_sound_speed_km_per_s": 4.26, "transverse_sound_speed_km_per_s": 2.17, "mean_sound_speed_km_per_s": 2.43, "debye_temperature_K": 301, "minimum_lattice_thermal_conductivity_W_per_m_K": 0.83}, "structure": {"cell": {"a": 10.01, "b": 10.891, "c": 5.489, "beta": 111.08}, "sites": [["Ag", "4e", 0, 0.0958, 0.25], ["Ga", "4e", 0, 0.7822, 0.25], ["Ge", "8f", 0.1889, 0.4179, 0.19], ["O", "8f", 0.0979, 0.2841, 0.065], ["O", "8f", 0.1254, 0.106, 0.6899], ["O", "8f", 0.1461, 0.461, 0.4626]], "relaxed_in": "r²SCAN", "starting_structure": "a calculated one from the Alexandria database"}, "ground_state": {"method": "r²SCAN", "program": "dft", "energy_above_hull_meV_per_atom": 89, "magnetic_order": "none"}, "notes_on_the_results": {"notes": ["The crystal is so anisotropic that its polycrystal's bulk modulus, and what follows from that, is only a rough guide."]}, "run_times": {"this_property": ["r²SCAN relaxation in a fixed cell for the elastic constants, 9 runs (20 atoms, 75 k-points): from 10 s (2 steps) to 34 s (7 steps) on 16 vCPUs (AMD EPYC), summing to 3.5 min."]}}